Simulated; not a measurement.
{"title": "the dangling bond of (*Ge)(*GeH)₂Ge• taking F from XeF₂, on Ge(110), with one H on each top Ge atom", "sort": "a dangling bond's halogenation", "process": "chemical etching, by neutral molecules or atoms in a vacuum, with no ions, light or solvent", "equation": "(*Ge)(*GeH)₂Ge• + XeF₂(g) → (*Ge)(*GeH)₂GeF + XeF(g)", "notation": "A star marks an atom that is bound to the rest of the solid, a dot a dangling bond, and (g) one molecule or atom in the gas.", "surface": "Ge(110), with one H on each top Ge atom. On the reacting Ge atom, H was taken off, which leaves a dangling bond.", "molecules": ["XeF₂, xenon difluoride"], "series": [{"series": "A dangling bond takes a halogen from a molecule (the surface: Ge(110), with one H on each top Ge atom; the site: 1; the atom's end groups: none; the atom's bonds to the solid: 3)", "what_changes": "the etchant", "here": "XeF₂"}, {"series": "A dangling bond takes a halogen from a molecule (the etchant: XeF₂; the atom's end groups: none; the atom's bonds to the solid: 3)", "what_changes": "the surface and its site", "here": "Ge(110), with one H on each top Ge atom; site 1; (*Ge)(*GeH)₂Ge"}], "method": {"slab": "The slab was cut from the bulk crystal, with 5 atomic layers and an H-capped back. The lowest layer and its H are held. For this record DFT relaxed all but the 24 held atoms of the slab's 83 (Ge₆₀H₂₃), in a periodic cell of 12.00 by 11.31 Å at 90° (1.36 nm²) that is 27.5 Å high. The cell's sides and the held atoms' places were set beforehand, with our DFT code, another plane-wave PAW code.", "dft": "Plane-wave PAW DFT in VASP 6.6.1, with a cutoff of 500 eV, a 2×2 mesh of k-points shifted from Γ by 0.5 and 0.5 of a step, Gaussian smearing of 0.01 eV and a dipole correction. Each gas is one molecule in a box, at the same cutoff. The PAW datasets are VASP's F_GW_new, Ge_GW, Ge_d, H_GW and Xe_GW, whose projectors are applied in real space on slabs. Of an element's two, the one with the d shell as valence is for its atoms in the bonds that the search named, those that leave, those bound to N, O or F before the step, and a gas's. Structures were converged on r²SCAN+rVV10's own forces, to 0.045 eV/Å unless a doubt says otherwise, by our optimiser, in which a learned potential only chooses the next point. Each energy is then a single point from a fresh start, with its total moment held at a whole number. Where a closed shell on a slab had orbitals that polarise easily, or a narrow gap, a start with opposed moments was tried too, and a triplet if that won, if the gap was narrow or, in r²SCAN+rVV10, if one atom had filled and empty levels close together. A molecule with a small gap was tried at other total moments. Other methods began from r²SCAN+rVV10's moments, and on a slab kept an open shell's total. The lowest state is given, and that search can miss a lower one. The values in HSE06-D3(BJ), rev-vdW-DF2 and RPBE are such single points on r²SCAN+rVV10's structures, and not those methods' own minima or saddles. RPBE has no dispersion term, so can put a state that dispersion binds, as it does a large adsorbed molecule, far too high. Short launches in RPBE start each run, seed its spins, and print the charges of r²SCAN+rVV10's orbitals, which they then hold still. Their energies and forces, of which VASP can warn, aren't used. HSE06's exact exchange is on VASP's coarser grid (PRECFOCK = Fast), which by an estimate puts about 1% of such cases off by 0.02 to 0.05 eV, or over 10% of a small value.", "search": "Paths were searched with the potential PET-MAD (PET-MAD-S 1.6, learned from r²SCAN without spin), with D3(BJ) added. From 1 choice of reacting atoms it relaxed 102 poses with the bonds half made, tried to climb from 11 of them to saddles, and drove the bonds from 10 other starts, and found 7 paths, repeats included. One of the lowest paths was then tried in DFT. A lower path, or another reaction altogether, may exist. Any barrier between the gas and the path's start wasn't searched for in DFT. Beside those counts, a second search from 24 new starts, with another learned potential, offered DFT no further path. The lowest product was also sought by a second search, from new starts.", "zero_point_terms": "They are harmonic, from the vibrations of 9 atoms at and around the reacting bonds, with all the others held. DFT's are from central differences of 0.03 Å, which soften the turning of an X–H, so that a free H₂'s or HF's reads up to about 200i cm⁻¹. "}, "known_errors": ["For five abstractions of H from silanes and germane by H or Br atoms in the gas, whose measured activation energies are 0.03 to 0.22 eV, r²SCAN+rVV10 and HSE06-D3(BJ) gave no barrier, and CCSD(T) on r²SCAN+rVV10's paths was 67% too low, so all missed our mark. These checks, and any counts of repeated searches, are from calculations in our DFT code, another code. The quickest 26 of 28 steps that were searched afresh in both codes had the same sort of outcome, though in one a search found only a part of the path. Their r²SCAN+rVV10 barriers and other energies differed by a mean 0.018 eV (under 2%), and by at most 0.05 eV but for two reaction energies (0.13 and 0.28 eV), whose searches probably found different products. The other 2 weren't compared.", "In a random 44 steps with a whole barrier, a harder search from another seed moved that by a mean 0.04 eV (3%), and lowered no highest saddle by over 0.05 eV, but in two it found only a barrier 0.3 or 0.5 eV (5 or 48%) higher. Of eight with a partial or stray path, it lowered one by 1.05 eV (75% of those barriers' mean). Of 11 with no barrier, it gave a saddle in one. ", "Energies are electronic ones, extrapolated to no smearing, with no zero-point, thermal or entropy terms and no spin–orbit coupling. They hold for this slab and coverage, and the slab's size wasn't varied for this case."], "doubts": ["Semilocal DFT spreads an unpaired electron too widely, which usually lowers a radical's barriers, and can remove them.", "Some of these results are doubtful; see the notes after them."], "reacting_bonds": {"mechanism_searched": "The reacting Ge atom takes F from the molecule, whose rest leaves as a radical.", "site_and_mechanism": "directly", "bonds_to_form": ["Ge49–F85"], "bonds_to_break": ["F85–Xe84"]}, "outcome": "No barrier was found along this path. DFT followed it downhill to the reacted state. It starts 0.12 eV below the reactants apart, with the gas's nearest atom 3.6 Å from one of the surface's. The gas can also stay whole, as the adsorbed complex, and the barrier from that is unknown. The step's largest rise is from the path's end to the products apart.", "values": [{"quantity": "barrier from the path's start to its end", "definition": "No saddle was found, in r²SCAN+rVV10. The other methods didn't test that.", "eV": {"r²SCAN+rVV10": 0.0}}, {"quantity": "largest rise, with further reactions", "definition": "Each method's own largest rise from one state to a later one, between the reactants and the products, among the states that it calculated. In r²SCAN+rVV10 it's from the path's end to the products apart. It isn't that of the equation as written, since other bonds have changed too (in the path's end, Ge51–F86 formed, and Ge47–Ge51 and Xe84–F86 parted).", "eV": {"r²SCAN+rVV10": 2.35, "HSE06-D3(BJ)": 2.3, "rev-vdW-DF2": 2.32, "RPBE": 2.08}, "agreement": "The slab's 3 methods with dispersion span 0.05 eV, or 2% of r²SCAN+rVV10's value.", "zero_point_term_to_add_eV": {"r²SCAN+rVV10": -0.04}}, {"quantity": "adsorption energy", "definition": "The energy of the adsorbed complex less that of the reactants apart. It's negative where the gas binds, before it reacts. Only places near the reacting sites were searched.", "eV": {"r²SCAN+rVV10": -0.31, "HSE06-D3(BJ)": -0.31, "rev-vdW-DF2": -0.32, "RPBE": 0.15}, "agreement": "The slab's 3 methods with dispersion agree on the sign, and span 0.01 eV, or 3% of r²SCAN+rVV10's value. RPBE, without dispersion, has the opposite sign to r²SCAN+rVV10.", "zero_point_term_to_add_eV": {"r²SCAN+rVV10": 0.0}}, {"quantity": "reaction energy", "definition": "The energy of the products apart less that of the reactants apart. It's negative where the step releases energy. The surface after was relaxed from this path's end, and may not be in its lowest form.", "eV": {"r²SCAN+rVV10": -2.34, "HSE06-D3(BJ)": -2.39, "rev-vdW-DF2": -2.03, "RPBE": -2.04}, "agreement": "The slab's 3 methods with dispersion agree on the sign, and span 0.36 eV, or 15% of r²SCAN+rVV10's value. RPBE, without dispersion, has the same sign as r²SCAN+rVV10.", "zero_point_term_to_add_eV": {"r²SCAN+rVV10": -0.02}}, {"quantity": "reaction energy before anything leaves, with further reactions", "definition": "The energy of the path's end less that of the reactants apart. It isn't that of the equation as written, since other bonds have changed too (in the path's end, Ge51–F86 formed, and Ge47–Ge51 and Xe84–F86 parted).", "eV": {"r²SCAN+rVV10": -4.69, "HSE06-D3(BJ)": -4.69, "rev-vdW-DF2": -4.35, "RPBE": -4.12}, "agreement": "The slab's 3 methods with dispersion agree on the sign, and span 0.34 eV, or 7% of r²SCAN+rVV10's value. RPBE, without dispersion, has the same sign as r²SCAN+rVV10.", "zero_point_term_to_add_eV": {"r²SCAN+rVV10": 0.03}}, {"quantity": "desorption energy of what leaves, with further reactions", "definition": "The energy of the products apart less that of the path's end. It includes the surface's relaxation afterwards, and no barrier to it was searched for. It isn't that of the equation as written, since other bonds have changed too (in the path's end, Ge51–F86 formed, and Ge47–Ge51 and Xe84–F86 parted).", "eV": {"r²SCAN+rVV10": 2.35, "HSE06-D3(BJ)": 2.3, "rev-vdW-DF2": 2.32, "RPBE": 2.08}, "agreement": "The slab's 3 methods with dispersion agree on the sign, and span 0.05 eV, or 2% of r²SCAN+rVV10's value. RPBE, without dispersion, has the same sign as r²SCAN+rVV10.", "zero_point_term_to_add_eV": {"r²SCAN+rVV10": -0.04}}], "notes": ["A separate search over sites and conformers found no product of this equation alone that lies more than 0.05 eV below this path's."], "states": {"about": "All of these are r²SCAN+rVV10's, unless a key names another method. An atom's number is its place in the cell, and a bonded neighbour is any atom within about 1.3 times the sum of the covalent radii, which at a saddle can be a mere contact. Energies count from the surface before the step, with any arriving gas far away. Stiff vibrations are the harmonic ones above 1300 cm⁻¹, of the atoms around the reacting bonds alone. An atom's moment is that within its Voronoi cell. A slab's gap and edges are those of the whole thin slab at its k-points, surface states and underside included, so they aren't the material's own. Those points omit Γ, so they can overstate even the slab's gap, and serve only to compare states. Where a molecule has no bound empty level, its LUMO is a state of its box. The dipole is the whole cell's, and is positive where its positive end is on top. Bader's charges are left out where their basins were doubtful, and on a slab with covalent bonds between like atoms, where their signs can mislead. Hirshfeld's are on another scale, and are usually several times smaller. ", "in_order": [{"state": "the surface before the step", "is": "a minimum", "stiff_vibrations_per_cm": [2063, 2066], "bonded_neighbours_Å": {"Ge49": "Ge57 2.43, Ge55 2.43, Ge45 2.44"}, "hirshfeld_charges_e": {"Ge49": 0.01}, "moments_muB": {"cell": 1.0, "Ge49": 0.57}, "gap_eV": {"r²SCAN+rVV10": 0.81, "HSE06-D3(BJ)": 1.14}, "band_edges_from_the_vacuum_eV": {"r²SCAN+rVV10": {"highest_filled": -4.88, "lowest_empty": -4.07}, "HSE06-D3(BJ)": {"highest_filled": -5.04, "lowest_empty": -3.9}}, "dipole_e_Å": -0.03}, {"state": "the arriving gas", "is": "a molecule of XeF₂", "lengths_Å": {"F85–Xe84": 2.0}, "bonded_neighbours_Å": {"Xe84": "F86 2.00, F85 2.00", "F85": "Xe84 2.00"}, "hirshfeld_charges_e": {"Xe84": 0.55, "F85": -0.28}, "homo_lumo_gap_eV": {"r²SCAN+rVV10": 4.63, "HSE06-D3(BJ)": 5.95}}, {"state": "the adsorbed complex", "is": "a minimum off the path, the lowest that was found with the gas whole, which may lie at another site", "energy_eV": -0.31, "lengths_Å": {"F85–Xe84": 2.03, "Xe84–Ge49": 3.65, "F85–Ge49": 3.09}, "stiff_vibrations_per_cm": [2077, 2079], "bonded_neighbours_Å": {"Ge49": "Ge55 2.43, Ge57 2.43, Ge45 2.44", "Xe84": "F85 2.03, F86 2.03", "F85": "Xe84 2.03"}, "hirshfeld_charges_e": {"Ge49": 0.0, "Xe84": 0.55, "F85": -0.26}, "moments_muB": {"cell": 1.0, "Ge49": 0.5}, "gap_eV": {"r²SCAN+rVV10": 0.65, "HSE06-D3(BJ)": 1.01}, "dipole_e_Å": -0.11}, {"state": "the path's start", "is": "no minimum, but the point from which DFT's free relaxation began, as the potential's search placed it", "energy_eV": -0.12, "lengths_Å": {"Ge49–F85": 3.55, "F85–Xe84": 2.0}}, {"state": "the path's end", "is": "a minimum", "energy_eV": -4.69, "lengths_Å": {"Ge49–F85": 1.78, "F85–Xe84": 3.47}, "stiff_vibrations_per_cm": [2070, 2076], "bonded_neighbours_Å": {"Ge49": "F85 1.78, Ge45 2.43, Ge55 2.44, Ge57 2.44", "Xe84": "none", "F85": "Ge49 1.78"}, "hirshfeld_charges_e": {"Ge49": 0.18, "Xe84": 0.04, "F85": -0.25}, "moments_muB": {"cell": 1.0, "Ge47": 0.51}, "gap_eV": {"r²SCAN+rVV10": 0.74, "HSE06-D3(BJ)": 1.07}, "dipole_e_Å": -0.52, "other_bonds_since_the_reactants": "Ge51–F86 formed, and Ge47–Ge51 and Xe84–F86 parted"}, {"state": "the surface after the step", "is": "a minimum", "lengths_Å": {"Ge49–F85": 1.78}, "stiff_vibrations_per_cm": [2072, 2075], "bonded_neighbours_Å": {"Ge49": "F85 1.78, Ge57 2.43, Ge45 2.44, Ge55 2.44", "F85": "Ge49 1.78"}, "hirshfeld_charges_e": {"Ge49": 0.18, "F85": -0.25}, "gap_eV": {"r²SCAN+rVV10": 2.13, "HSE06-D3(BJ)": 2.48}, "band_edges_from_the_vacuum_eV": {"r²SCAN+rVV10": {"highest_filled": -5.18, "lowest_empty": -3.05}, "HSE06-D3(BJ)": {"highest_filled": -5.36, "lowest_empty": -2.89}}, "dipole_e_Å": -0.17}, {"state": "the leaving gas", "is": "a molecule of XeF", "bonded_neighbours_Å": {"Xe84": "F86 2.34"}, "hirshfeld_charges_e": {"Xe84": 0.25}, "moments_muB": {"molecule": 1.0, "F86": 0.61, "Xe84": 0.39}, "homo_lumo_gap_eV": {"r²SCAN+rVV10": 2.29, "HSE06-D3(BJ)": 3.51}}]}, "structures": {"about": "Positions in Å of the reacting groups and the atoms that hold them, with the vacuum along +z. The minima and saddles are r²SCAN+rVV10's. The slab is periodic in its plane, so two bonded atoms may be printed a cell apart.", "the path's start": "Ge45 6.00 0.01 13.27; Ge49 6.00 1.38 15.30; Ge51 10.00 1.43 15.22; Ge55 4.02 2.79 15.23; Ge57 7.98 2.79 15.23; Xe84 6.47 2.76 20.27; F85 5.89 1.47 18.85; F86 7.05 4.04 21.69", "the path's end": "Ge45 6.01 -0.03 13.20; Ge49 6.00 1.44 15.14; Ge51 10.02 1.96 16.14; Ge55 3.98 2.80 15.22; Ge57 7.93 2.92 15.33; Xe84 8.00 0.08 19.32; F85 5.96 0.34 16.53; F86 10.05 2.57 17.82"}, "notes_on_the_results": {"doubts": ["By the path's end, Ge51–F86 formed, and Ge47–Ge51 and Xe84–F86 parted too. The equation doesn't show that, and the energies include it."]}, "run_times": ["r²SCAN+rVV10 relaxation in VASP, with the learned potential PET-MAD choosing the steps, 9 runs (83 to 86 atoms): 661 to 6,533 s each on 32 vCPUs (AMD EPYC, Intel Xeon).", "r²SCAN+rVV10 single point in VASP, after a rough start in RPBE, 11 runs (83 to 86 atoms): 411 to 1,578 s each on 32 vCPUs (AMD EPYC, Intel Xeon).", "search for the step's paths with the learned potential PET-MAD and D3(BJ) (86 atoms): 1,211 s on 16 vCPUs (AMD EPYC).", "starts for a second search with the learned potential PET-MAD and D3(BJ) (86 atoms): 206 s on 8 vCPUs (Intel Xeon).", "searches for saddles and their ends with a learned potential, and not DFT (86 atoms): 107 s on one shared H100.", "r²SCAN+rVV10 relaxation of a molecule in VASP, with the learned potential PET-MAD choosing the steps, 3 runs (2 to 3 atoms): 250 to 633 s each on 8 vCPUs (AMD EPYC, Intel Xeon).", "r²SCAN+rVV10 single point of a molecule in VASP, after a rough start in RPBE, 3 runs (2 to 3 atoms): 128 to 431 s each on 8 vCPUs (AMD EPYC, Intel Xeon).", "r²SCAN+rVV10 search for saddles and their ends in VASP, with the learned potential PET-MAD choosing the steps (86 atoms): 21,703 s on 32 vCPUs (AMD EPYC).", "search for the lowest product with the learned potential PET-MAD and D3(BJ) (86 atoms): 83 s on 16 vCPUs (AMD EPYC).", "first guesses at the step's saddles with the learned potential PET-MAD and D3(BJ) (86 atoms): 225 s on 16 vCPUs (AMD EPYC).", "relaxations with a learned potential, and not DFT (84 atoms): 19 s on one shared H100.", "checks of the proposed structures with the learned potential PET-MAD and D3(BJ) (86 atoms): 32 s on 8 vCPUs (AMD EPYC).", "rev-vdW-DF2 single point of a molecule in VASP, after a rough start in RPBE, 2 runs (2 to 3 atoms): 49 to 177 s each on 8 vCPUs (AMD EPYC, Intel Xeon).", "RPBE single point of a molecule in VASP, after a rough start in RPBE, 2 runs (2 to 3 atoms): 28 to 86 s each on 8 vCPUs (AMD EPYC).", "HSE06-D3(BJ) single point of a molecule in VASP, after a rough start in RPBE, 2 runs (2 to 3 atoms): 43 to 354 s each on 8 vCPUs (AMD EPYC, Intel Xeon).", "rev-vdW-DF2 single point in VASP, after a rough start in RPBE, 3 runs (83 to 86 atoms): 296 to 391 s each on 32 vCPUs (AMD EPYC, Intel Xeon).", "RPBE single point in VASP, after a rough start in RPBE, 3 runs (83 to 86 atoms): 242 to 286 s each on 32 vCPUs (AMD EPYC, Intel Xeon).", "HSE06-D3(BJ) single point in VASP, after a rough start in RPBE, 4 runs (83 to 86 atoms): 933 to 2,779 s each on 32 vCPUs (AMD EPYC).", "rev-vdW-DF2 single point in VASP, after a rough start in RPBE (84 atoms): 240 s on 16 vCPUs (Intel Xeon).", "RPBE single point in VASP, after a rough start in RPBE (84 atoms): 194 s on 16 vCPUs (Intel Xeon).", "r²SCAN+rVV10 force constants by finite differences in VASP, 4 runs (83 to 86 atoms): 4,306 to 8,809 s each on 32 vCPUs (AMD EPYC).", "r²SCAN+rVV10 force constants by finite differences in VASP, 2 runs (2 to 3 atoms): 507 to 1,086 s each on 8 vCPUs (AMD EPYC)."]}